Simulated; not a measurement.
{"material": "amorphous Ge₁₅As₁₀Te₄₆Se₂₉", "nominal_atomic_percent": {"As": 10.0, "Ge": 15.0, "Se": 29.0, "Te": 46.0}, "how_its_cells_were_made": "A learned potential (a NEP) cooled 6 melts of about 100 atoms (starting temperature 1200 K) at 0.7 K/ps, under 0.3 GPa, and another, PET-MAD, annealed them. VASP, in r²SCAN+rVV10 without spin, then relaxed each glass's atoms and volume at 0 K. The melts were cooled under a load, which was chosen to bring six trial glasses near their measured densities. So fast a quench leaves more disorder than a real glass has, and the composition may really crystallise or unmix.", "cell": "Number 1 of 6. One cell's values scatter about the glass's.", "atoms_in_the_cell": {"As": 10, "Ge": 15, "Se": 29, "Te": 46}, "structure": {"method": "A learned potential's quench, last relaxed in r²SCAN+rVV10 by our DFT code.", "cubic_cell_side_angstrom": 14.895, "positions_angstrom": {"As": [[8.35, 13.02, 12.09], [12.41, 3.8, 10.54], [6.23, 11.27, 7.11], [5.06, 11.92, 9.29], [5.9, 13.6, 6.28], [5.36, 13.27, 0.9], [13.73, 12.92, 6.02], [4.49, 0.3, 2.31], [6.51, 4.56, 13.36], [6.99, 0.24, 9.52]], "Ge": [[10.13, 10.05, 13.57], [14.26, 1.89, 6.52], [8.62, 5.88, 5.79], [10.75, 2.8, 5.21], [12.87, 9.65, 5.76], [7.25, 2.43, 1.37], [5.67, 11.15, 3.64], [1.42, 0.03, 4.29], [14.56, 7.18, 4.85], [1.24, 9.15, 13.98], [12.42, 11.05, 1.17], [10.58, 1.07, 2.57], [5.52, 4.74, 3.44], [7.22, 7.4, 3.32], [2.14, 5.77, 2.46]], "Se": [[12.22, 11.15, 13.71], [8.94, 3.66, 6.56], [11.02, 3.4, 2.9], [10.43, 0.47, 4.91], [5.05, 1.97, 0.57], [7.57, 9.71, 3.3], [12.48, 3.49, 6.69], [2.13, 0.09, 1.98], [7.67, 0.08, 7.13], [11.45, 3.9, 12.75], [1.01, 12.68, 5.07], [6.15, 6.32, 5.3], [12.7, 7.33, 6.34], [4.07, 11.49, 1.91], [4.74, 14.35, 9.23], [9.86, 9.56, 11.24], [5.94, 6.29, 1.67], [14.4, 9.4, 3.94], [9.12, 7.53, 7.37], [8.58, 0.46, 1.37], [4.39, 10.67, 5.57], [8.35, 4.02, 14.89], [14.15, 1.02, 4.31], [7.07, 2.97, 3.68], [14.36, 8.21, 0.26], [14.02, 10.97, 7.41], [3.32, 4.01, 3.64], [10.96, 12.56, 2.24], [9.39, 6.45, 3.62]], "Te": [[0.12, 3.72, 10.99], [7.2, 13.22, 4.0], [8.0, 3.46, 11.44], [3.38, 8.6, 8.68], [0.22, 5.84, 9.0], [14.47, 1.45, 13.18], [2.65, 5.72, 14.76], [7.29, 7.11, 13.1], [3.91, 9.06, 11.34], [14.55, 5.24, 3.12], [10.48, 1.19, 10.3], [13.75, 2.47, 0.76], [2.71, 11.61, 8.25], [8.17, 11.58, 14.26], [1.22, 12.34, 10.49], [3.74, 2.41, 11.76], [8.76, 5.88, 9.43], [1.09, 11.79, 14.03], [2.05, 7.17, 5.89], [3.0, 0.92, 6.15], [1.01, 0.14, 9.99], [12.41, 6.42, 9.96], [3.43, 5.57, 8.8], [6.63, 7.44, 10.49], [1.03, 8.21, 11.59], [10.02, 7.91, 0.18], [14.88, 11.9, 1.62], [6.27, 2.78, 9.41], [6.63, 14.83, 12.88], [12.2, 12.7, 10.51], [3.55, 8.34, 0.07], [13.18, 7.61, 12.71], [12.18, 9.99, 10.26], [9.64, 10.85, 7.65], [11.66, 8.78, 2.26], [2.85, 8.11, 3.39], [2.14, 2.19, 14.02], [1.56, 3.16, 6.95], [13.63, 14.83, 8.24], [13.14, 5.16, 14.19], [3.9, 5.19, 11.51], [12.48, 14.71, 1.37], [10.74, 10.99, 5.12], [10.2, 13.39, 8.63], [4.27, 13.43, 13.42], [10.06, 0.08, 12.76]]}}, "density": {"method": "The volume that VASP's r²SCAN+rVV10 gave after the learned potential's quench.", "known_error": "It was about 4% under the measured density in 32 chalcogenide glasses and films.", "g_per_cm3": 5.02}, "thermal_conductivity": {"method": "Calculated by the harmonic theory of Allen and Feldman, in r²SCAN+rVV10 without spin, by our plane-wave PAW DFT code. That relaxed the cell's atoms again at its volume, to 0.003 eV/Å, and found its force constants by perturbation theory, at 300 eV and Γ. They were interpolated to 4×4×4 wavevectors. The long-ranged forces of the Born charges are left out in this cell, and the levels there are smeared by 0.05 eV. A mode's diffusivity sums its couplings to the others by the heat flux, and we gave that sum's delta function a Gaussian's standard deviation of 0.31 meV, which is four spacings of the lower half of the modes. The modes have Bose–Einstein statistics, and the structure is frozen at every temperature. Anharmonicity, the long free paths of sound waves, any electrons' heat and a film's interfaces are left out.", "known_error": "It usually reads low, and it failed its check on changes. For about 35 chalcogenide glasses and films at room temperature, it gave a median of about 0.75 of the measured value, and 0.6 to 1.15 for eight in ten. Most bulk selenides read about 0.7, as did Ge₂Sb₂Te₅, the best-measured film, while one laboratory's films and two Te-rich glasses mostly read high. It followed the changes among bulk Ge–Ga–Se glasses, but among like tellurides it did worse than assuming none. Other temperatures are unchecked, and many such glasses soften or crystallise below 600 K.", "at_300_k_w_per_m_k": 0.128, "along_x_y_and_z_at_300_k_w_per_m_k": [0.117, 0.131, 0.134], "by_temperature_w_per_m_k": {"100 K": 0.12, "150 K": 0.125, "200 K": 0.126, "250 K": 0.127, "300 K": 0.128, "400 K": 0.128, "500 K": 0.128, "600 K": 0.128}, "notes_on_the_results": {"cautions": ["Its response to a field was very uneven, or off by over 10% by the program's estimate, so it was run again without the field."]}}, "run_times": ["r²SCAN+rVV10 relaxation, perturbation theory with a field and Allen–Feldman sums in our DFT code (100 atoms): 3,102 s on 16 vCPUs (AMD EPYC).", "r²SCAN+rVV10 relaxation, perturbation theory and Allen–Feldman sums in our DFT code (100 atoms): 2,725 s on 16 vCPUs (AMD EPYC)."]}